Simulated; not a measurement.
{"formula": "SrPd4Ga6", "space_group": "P-6m2", "property": "electric field gradients and quadrupole couplings", "method": {"name": "r²SCAN", "program": "our DFT code", "known_error": "In our tests on 74 crystals, 83 quadrupole couplings of various elements lay typically 10% from the measured ones, and within 25% four times in five, though small ones can be far off."}, "notes": ["The gradients are for atoms at rest. Vzz is the tensor's principal value of largest size. A coupling is the size of eQVzz/h, for the isotope's tabulated quadrupole moment Q (Stone, IAEA, INDC(NDS)-0833, 2021). A site's number counts its element's sites in the structure's order."], "caution": "Some of these results are doubtful; see the notes after them.", "values": {"sites": {"Sr": {"Vzz_1e21_V_per_m2": -3.39, "asymmetry": 0.0, "isotope": "87Sr", "quadrupole_coupling_size_MHz": 25.0, "highest_NQR_line_MHz": 4.17}, "Pd1": {"Vzz_1e21_V_per_m2": -5.8, "asymmetry": 0.0, "isotope": "105Pd", "quadrupole_coupling_size_MHz": 92.6, "highest_NQR_line_MHz": 27.8}, "Pd2": {"Vzz_1e21_V_per_m2": 2.58, "asymmetry": 0.76, "isotope": "105Pd", "quadrupole_coupling_size_MHz": 41.1, "highest_NQR_line_MHz": 11.3}, "Ga1": {"Vzz_1e21_V_per_m2": -3.24, "asymmetry": 0.27, "Vzz_axis": "along c", "isotope": "69Ga", "quadrupole_coupling_size_MHz": 13.4, "highest_NQR_line_MHz": 6.78}, "Ga2": {"Vzz_1e21_V_per_m2": -2.31, "asymmetry": 0.72, "Vzz_axis": "at right angles to c", "isotope": "69Ga", "quadrupole_coupling_size_MHz": 9.55, "highest_NQR_line_MHz": 5.17}}}, "structure": {"cell": {"a": 7.329, "c": 4.107}, "sites": [["Sr", "1a", 0, 0, 0], ["Pd", "1c", "1/3", "2/3", 0], ["Pd", "3k", 0.7949, 0.2051, 0.5], ["Ga", "3j", 0.5352, 0.4648, 0], ["Ga", "3k", 0.2007, 0.7993, 0.5]], "relaxed_in": "r²SCAN", "starting_structure": "a calculated one from the Alexandria database"}, "ground_state": {"method": "r²SCAN", "program": "our DFT code", "energy_above_hull_meV_per_atom": 49, "magnetic_order": "none"}, "notes_on_the_results": {"notes": ["By Löwdin's projections, Ga1's p orbital along the axis of Vzz holds 0.73 electrons, and the two across it 0.67 each on average; Ga2's p orbital along the axis of Vzz holds 0.73 electrons, and the two across it 0.66 each on average. These counts move charge from anions to cations, so they compare only between sites with like neighbours, and to about 0.03 electron. In our tests an imbalance of under 0.2 electron followed the gradient poorly.", "The gradient at Pd1 and Pd2 is what is left of large parts that cancel. In our repeats of gradients over 0.3 × 10²¹ V/m² that passed our other checks, our DFT code's and VASP's sizes differed by over a quarter at 3 of 36 sites of Pd and 12 of 55 of Pt.", "At Sr, Pd1 and Pd2, a coarser mesh of k-points may change the gradient by up to a quarter, or by 0.04 × 10²¹ V/m² where it is small."]}, "run_times": {"this_property": ["Our DFT code, r²SCAN single point with electric field gradients (11 atoms, 1,296 k-points): 19 s on 16 vCPUs (AMD EPYC).", "Our DFT code, r²SCAN single point with electric field gradients (11 atoms, 588 k-points): 35 s on 4 vCPUs (AMD EPYC).", "Our DFT code, r²SCAN single point (11 atoms, 588 k-points): 41 s on 4 vCPUs (AMD EPYC).", "Together these used 10 vCPU-minutes."]}}